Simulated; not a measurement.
{"formula": "Co3Ni2", "space_group": "P4/mmm", "property": "electric field gradients and quadrupole couplings", "method": {"name": "r²SCAN", "program": "our DFT code", "known_error": "In our tests on 74 crystals, none a known magnet or with a U, 83 quadrupole couplings lay typically 10% from the measured ones, but small ones can be far off, and in four salts with nearly degenerate d orbitals Fe's Mössbauer splittings were mostly 1.6 to 3 times too large."}, "notes": ["The gradients are for atoms at rest. Vzz is the tensor's principal value of largest size. A coupling is the size of eQVzz/h, for the isotope's tabulated quadrupole moment Q (Stone, IAEA, INDC(NDS)-0833, 2021). A site's number counts its element's sites in the structure's order.", "The gradients are those of the magnetic state, whose order, uneven filling of the orbitals or slight distortion can give a site a gradient or an asymmetry that the structure's symmetry forbids. Where it makes a site's atoms differ, the largest is given. An NQR line leaves out the hyperfine field of that order, which would split it.", "The remaining notes are on the crystal's structure and ground state.", "r²SCAN puts the magnetic metals Cr, Fe and Co too low in energy beside many of their compounds, so one that has been made can seem unstable, most of all where that element is among its competing phases.", "r²SCAN can give a metal moments that are too large, or that the real one lacks, and can choose the wrong order."], "caution": "Some of these results are doubtful; see the notes after them.", "values": {"sites": {"Co1": {"Vzz_1e21_V_per_m2": -3.52, "asymmetry": 0.0, "Vzz_axis": "along c", "isotope": "59Co", "quadrupole_coupling_size_MHz": 35.7, "highest_NQR_line_MHz": 7.65}, "Co2": {"Vzz_1e21_V_per_m2": 0.21, "asymmetry": 0.0, "Vzz_axis": "along c", "isotope": "59Co", "quadrupole_coupling_size_MHz": 2.09, "highest_NQR_line_MHz": 0.447}, "Co3": {"Vzz_1e21_V_per_m2": -3.27, "asymmetry": 0.0, "Vzz_axis": "along c", "isotope": "59Co", "quadrupole_coupling_size_MHz": 33.2, "highest_NQR_line_MHz": 7.11}, "Co4": {"Vzz_1e21_V_per_m2": 0.33, "asymmetry": 0.0, "Vzz_axis": "along c", "isotope": "59Co", "quadrupole_coupling_size_MHz": 3.37, "highest_NQR_line_MHz": 0.722}, "Ni1": {"Vzz_1e21_V_per_m2": -1.07, "asymmetry": 0.0, "isotope": "61Ni", "quadrupole_coupling_size_MHz": 4.19, "highest_NQR_line_MHz": 2.09}, "Ni2": {"Vzz_1e21_V_per_m2": -0.54, "asymmetry": 0.0, "isotope": "61Ni", "quadrupole_coupling_size_MHz": 2.1, "highest_NQR_line_MHz": 1.05}}}, "structure": {"cell": {"a": 2.445, "c": 17.845}, "sites": [["Co", "1a", 0, 0, 0], ["Co", "1d", 0.5, 0.5, 0.5], ["Co", "2g", 0, 0, 0.2006], ["Co", "2g", 0, 0, 0.401], ["Ni", "2h", 0.5, 0.5, 0.1004], ["Ni", "2h", 0.5, 0.5, 0.3008]], "relaxed_in": "r²SCAN", "starting_structure": "a guess, made by putting other elements into another crystal's structure, and relaxing or resizing it with learned potentials"}, "ground_state": {"method": "r²SCAN", "program": "our DFT code", "energy_above_hull_meV_per_atom": 20, "magnetic_order": "ferromagnetic"}, "notes_on_the_results": {"notes": ["By Löwdin's projections, Co1's d orbitals hold 7.73 electrons, and dxy + dx²−y² − (dxz + dyz)/2 − dz² is −0.12, with z along the axis of Vzz; Co3's d orbitals hold 7.73 electrons, and dxy + dx²−y² − (dxz + dyz)/2 − dz² is −0.11, with z along the axis of Vzz; Co4's d orbitals hold 7.74 electrons, and dxy + dx²−y² − (dxz + dyz)/2 − dz² is +0.01, with z along the axis of Vzz. These counts move charge from anions to cations, so they compare only between sites with like neighbours, and to about 0.03 electron. A positive imbalance makes Vzz more positive, but uneven p orbitals, which aren't counted, often outweigh it.", "The gradient at Ni1 and Ni2 is less sure than the known error says. In our repeats of gradients over 0.3 × 10²¹ V/m² that passed our other checks, our DFT code's and VASP's sizes differed by over a quarter at 17 of 48 sites of Ni and 12 of 44 of Ir, against 4% of all others.", "At Ni1 and Ni2, a coarser mesh of k-points may change the gradient by up to a quarter, or by 0.04 × 10²¹ V/m² where it is small."]}, "run_times": {"this_property": ["Our DFT code, r²SCAN single point with electric field gradients, 2 runs (10 atoms, spin-polarised): 65 s (1,764 k-points) and 77 s (3,750 k-points) on 16 vCPUs (AMD EPYC).", "Our DFT code, r²SCAN single point (10 atoms, 784 k-points, spin-polarised): 2.7 min on 4 vCPUs (AMD EPYC).", "Together these used 49 vCPU-minutes."]}}